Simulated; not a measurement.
{"formula": "MgSiO3", "space_group": "R-3", "property": "the elastic constants, and the bulk, shear and Young's moduli", "method": {"name": "small strains, starting from the crystal as relaxed in LAK", "program": "VASP 6.6.1", "run_in": "LAK", "as_run": ["VASP strained the relaxed crystal, in LAK."], "in_general": "The cell is strained slightly along each independent direction, its atoms are relaxed, and the elastic constants are read from the stresses, in the ground state's own method and magnetic order. The moduli are Hill's means for a dense polycrystal at 0 K. They say how a perfect crystal gives at first, and nothing of when it yields or breaks. Our DFT code, VASP or ABINIT gives the forces and stresses, and our own scripts fit the constants to them. Outside our DFT code they also relax the atoms, and they correct VASP's stress for its cutoff."}, "notes": ["VASP strained the relaxed crystal, in LAK."], "structure": {"cell": {"a": 4.737, "c": 13.556}, "sites": [["Mg", "6c", 0, 0, 0.1408], ["Si", "6c", 0, 0, 0.3429], ["O", "18f", 0.0114, 0.3803, 0.9263]], "relaxed_in": "LAK", "starting_structure": "a calculated one from the Materials Project"}, "values": {"bulk_modulus_in_GPa": 214, "shear_modulus_in_GPa": 137, "Young's_modulus_in_GPa": 338}, "notes_on_the_results": {"notes": ["Elastic constants in GPa (atoms relaxed under strains of about 1%, x along a and y in the plane of a and b): C₁₁ = 472, C₁₂ = 150, C₁₃ = 79.6, C₃₃ = 387, C₄₄ = 109, C₁₄ = 17.7, C₁₅ = 30.4.", "A polycrystal, by Hill's mean: bulk modulus 214 GPa, shear modulus 137 GPa, Young's modulus 338 GPa, Poisson's ratio 0.24."]}, "run_times": {"this_calculation": ["The learned potential PET-OMat, finite-difference Hessian to precondition DFT's relaxation, 4 runs (10 atoms): 10 to 12 s each on 4 vCPUs (Intel Xeon), summing to 43 s.", "VASP, LAK relaxation in a fixed cell for the elastic constants, 4 runs (10 atoms, 6×6×6 k-mesh, 3 steps): 2.8 to 3.0 min each on 16 vCPUs, summing to 12 min.", "Together these used 3.1 vCPU-hours."]}}